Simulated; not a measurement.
{"formula": "SrMg2Ir2", "space_group": "I4/mmm", "property": "relaxed structure and formation energy", "method": {"name": "r²SCAN", "program": "our DFT code", "known_error": "On alloys and other crystals with few anions or none in our tests, it missed measured formation enthalpies by 0.05 eV per atom and volumes by 1.5% on average. Its competing phases and elements may have used any of our builds. Put on one zero, their energies agreed within 0.13 meV per atom in nine of ten, but about one magnetic run in fifty ended in another state."}, "notes": ["A learned potential took the relaxation's first steps, and DFT finished it. No distortion of lower symmetry was looked for, except any that an order of spins or orbitals brings, so the crystal may be unstable against one.", "The values with spin–orbit coupling rest on a further run, with no atom moved. All the others leave it out. In our tests on six compounds, our DFT code and VASP differed by 0.01 eV per atom on average in the coupling's effect on the formation energy.", "The hull is built from a list of measured and predicted phases of these elements, in the same method. Most of those were relaxed by a learned potential and then loosely by DFT, which in a few left the potential's cell as it was.", "In our tests the cohesive energies of 22 transition metals missed by 0.4 eV per atom on average, and a compound carries its elements' errors in proportion.", "The formation energy is relative to fcc Sr (ferromagnetic in r²SCAN, unlike the real metal; the moments lower that metal by about 8 meV per Sr atom), hcp Mg and fcc Ir.", "Our list of phases has no other structure of this formula, so none was compared."], "caution": "Some of these results are doubtful; see the notes after them.", "structure": {"cell": {"a": 4.397, "c": 10.942}, "sites": [["Sr", "2a", 0, 0, 0], ["Mg", "4d", 0, 0.5, 0.25], ["Ir", "4e", 0, 0, 0.3893]], "relaxed_in": "r²SCAN", "before_relaxation": {"source": "a calculated one from the Open Quantum Materials Database", "space_group": "I4/mmm", "cell": {"a": 4.413, "c": 11.075}, "sites": [["Sr", "2a", 0, 0, 0], ["Mg", "4d", 0, 0.5, 0.25], ["Ir", "4e", 0, 0, 0.3896]]}}, "values": {"formation_energy_eV_per_atom": -0.289, "energy_above_hull_meV_per_atom": 75, "cohesive_energy_eV_per_atom": 4.18, "band_gap_eV": 0.0, "states_at_fermi_level_per_eV_per_atom": 0.17, "unenhanced_sommerfeld_coefficient_mJ_per_K2_per_mol_of_atoms": 0.41, "density_g_per_cm3": 8.18, "volume_Å3_per_atom": 21.15, "magnetic_order": "none", "formation_energy_with_spin_orbit_eV_per_atom": -0.267, "band_gap_with_spin_orbit_eV": 0.0, "states_at_fermi_level_with_spin_orbit_per_eV_per_atom": 0.25, "dimensions_of_bonding": 3, "is_polar": false, "nearest_neighbours_Å": {"Ir–Ir": 2.42, "Mg–Ir": 2.68, "Sr–Ir": 3.34}, "neighbours": {"Sr": "8 Ir at 3.34 Å and 8 Mg at 3.51 Å", "Mg": "4 Ir at 2.68 Å, 4 Mg at 3.11 Å and 4 Sr at 3.51 Å [distorted cuboctahedron]", "Ir": "1 Ir at 2.42 Å, 4 Mg at 2.68 Å and 4 Sr at 3.34 Å"}, "lowest_mixture_of_other_formulas": [{"formula": "Mg3Ir", "space_group": "P6_3cm", "share_of_atoms": 0.4, "formation_energy_eV_per_atom": -0.35, "structure_is_from": "the Materials Project"}, {"formula": "SrIr", "space_group": "P6_3/mmc", "share_of_atoms": 0.4, "formation_energy_eV_per_atom": -0.361, "structure_is_by_analogy": true}, {"formula": "MgIr", "space_group": "Cmce", "share_of_atoms": 0.2, "formation_energy_eV_per_atom": -0.401, "structure_is_from": "the Materials Project"}], "energy_above_that_mixture_meV_per_atom": 75}, "notes_on_the_results": {"notes": ["The states at the Fermi level are averaged over about 0.1 eV. Its bands overlap so little that this average may be what gives it most of them, so they and the Sommerfeld coefficient are only rough.", "No lower state came from starting with parallel spins.", "It has no gap, as the valence and conduction bands overlap, by at least 0.09 eV.", "With spin–orbit coupling it has no gap, as the valence and conduction bands overlap by at least 0.13 eV. Without it there is none, as they overlap by at least 0.09 eV. The two overlaps come from different k-points, so a change in them needn't all be the coupling's.", "Its bands, in r²SCAN, touch or overlap only slightly, and that functional can close a real gap."]}, "run_times": {"relaxation_and_ground_state": ["The learned potential PET-MAD, first guess at the structure, which DFT may not use (5 atoms): 13 s on 4 vCPUs (AMD EPYC).", "Our DFT code, r²SCAN single point, 5 runs (5 atoms): from 6 s (288 k-points, light settings) to 11 s (864 k-points) on 4 vCPUs (AMD EPYC), summing to 39 s.", "Our DFT code, r²SCAN relaxation (5 atoms, 400 k-points, 5 steps): 11 s on 4 vCPUs (AMD EPYC).", "Our DFT code, r²SCAN single point with band energies, 3 runs (5 atoms, 400 k-points): from 7 s (bands at 19 k-points) to 13 s (bands at 184 k-points) on 4 vCPUs (AMD EPYC), summing to 29 s.", "Our DFT code, r²SCAN single point with band energies (5 atoms, 400 k-points, bands at 627 k-points): 11 s on 16 vCPUs (AMD EPYC).", "Our DFT code, r²SCAN single point with density of states (5 atoms, 243 k-points, 1,944-point k-mesh for the density of states): 11 s on 4 vCPUs (AMD EPYC).", "Our DFT code, r²SCAN+SOC single point with density of states (5 atoms, 243 k-points, 1,944-point k-mesh for the density of states): 12 s on 16 vCPUs (AMD EPYC).", "Our DFT code, r²SCAN+SOC single point with band energies (5 atoms, 243 k-points, bands at 12 k-points): 12 s on 4 vCPUs (AMD EPYC).", "Together these used 14 vCPU-minutes."]}}